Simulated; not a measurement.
{"formula": "K2ScUS4", "space_group": "P2/m", "property": "relaxed structure and formation energy", "method": {"name": "r²SCAN", "program": "dft", "known_error": "On compounds of Pa to Cm in our tests, with or without rVV10, it missed over 50 measured formation enthalpies by 0.07 to 0.08 eV per atom and 147 volumes by 2.2% on average. Its competing phases and elements may have used any of our builds. Put on one zero, their energies agreed within 0.13 meV per atom in nine of ten, but about one magnetic run in fifty ended in another state."}, "notes": ["A learned potential took the relaxation's first steps, and DFT finished it. No distortion of lower symmetry was looked for, except any that an order of spins or orbitals brings, so the crystal may be unstable against one.", "The values with spin–orbit coupling rest on a further run, with no atom moved and the spins started along c. All the others leave it out. With Pa to Cm we haven't tested the coupling's effect on the formation energy against measurement, and it can differ much between functionals and between programs.", "The hull is built from a list of measured and predicted phases of these elements, in the same method. Most of those were relaxed by a learned potential and then loosely by DFT, which in a few left the potential's cell as it was.", "In our tests the cohesive energies of 22 transition metals missed by 0.4 eV per atom on average, and a compound carries its elements' errors in proportion.", "In our tests the cohesive energies of Th to Cm missed by up to 1 eV per atom.", "The states at the Fermi level are averaged over about 0.1 eV.", "A label such as K1 counts that element's sites, in the structure's order.", "The formation energy is relative to bcc K, hcp Sc (ferromagnetic in r²SCAN, unlike the real metal; the moments lower that metal by about 40 meV per Sc atom), α-U and orthorhombic S₈.", "Our list of phases has no other structure of this formula, so none was compared.", "A partly filled 5f shell has several states in r²SCAN, and a calculation can end in one that is up to 0.1 eV per atom above the lowest, with another gap and another ranking of the magnetic orders.", "The moments on uranium are the spins alone, without the orbital moment, which opposes the spin and is usually as large or larger. The real moments on uranium, and their order, may be quite different, or they may vanish.", "Uranium has no stable isotope, so this crystal is radioactive.", "r²SCAN can give a metal moments that are too large, or that the real one lacks, and can choose the wrong order."], "caution": "Some of these results are doubtful; see the notes after them.", "structure": {"cell": {"a": 6.92, "b": 3.975, "c": 7.658, "beta": 107.37}, "sites": [["K", "1a", 0, 0, 0], ["K", "1e", 0.5, 0.5, 0], ["Sc", "1f", 0, 0.5, 0.5], ["U", "1g", 0.5, 0, 0.5], ["S", "2m", 0.2184, 0, 0.6963], ["S", "2n", 0.2496, 0.5, 0.2969]], "relaxed_in": "r²SCAN", "before_relaxation": {"source": "a calculated one from the Alexandria database", "space_group": "P2/m", "cell": {"a": 6.81, "b": 3.959, "c": 7.725, "beta": 107.16}, "sites": [["K", "1a", 0, 0, 0], ["K", "1e", 0.5, 0.5, 0], ["Sc", "1f", 0, 0.5, 0.5], ["U", "1g", 0.5, 0, 0.5], ["S", "2m", 0.2227, 0, 0.6957], ["S", "2n", 0.256, 0.5, 0.2984]]}}, "values": {"formation_energy_eV_per_atom": -1.901, "energy_above_hull_meV_per_atom": 21, "cohesive_energy_eV_per_atom": 4.78, "band_gap_eV": 0.0, "states_at_fermi_level_per_eV_per_atom": 0.14, "unenhanced_sommerfeld_coefficient_mJ_per_K2_per_mol_of_atoms": 0.32, "density_g_per_cm3": 4.04, "volume_Å3_per_atom": 25.13, "magnetic_order": "ferromagnetic", "kind_of_order_is_decided_in_this_method": false, "net_moment_μB_per_formula_unit": 3.0, "formation_energy_with_spin_orbit_eV_per_atom": -1.893, "band_gap_with_spin_orbit_eV": 0.0, "states_at_fermi_level_with_spin_orbit_per_eV_per_atom": 0.15, "dimensions_of_bonding": 3, "is_polar": false, "nearest_neighbours_Å": {"Sc–S": 2.65, "U–S": 2.79, "K–S": 3.12}, "neighbours": {"K1": "6 S (4 at 3.12 and 2 at 3.13 Å) [KS₆ octahedron, angles 75 to 105°]", "K2": "6 S (4 at 3.23 and 2 at 3.24 Å) [KS₆ octahedron, angles 76 to 104°]", "Sc": "6 S (2 at 2.65 and 4 at 2.67 Å) [ScS₆ octahedron, angles 84 to 96°]", "U": "6 S at 2.79 Å [US₆ octahedron, angles 83 to 97°]", "S1": "2 Sc at 2.67 Å, 1 U at 2.79 Å and 3 K (1 at 3.13 and 2 at 3.23 Å)", "S2": "1 Sc at 2.65 Å, 2 U at 2.79 Å and 3 K (2 at 3.12 and 1 at 3.24 Å)"}, "shortest_distances_of_other_pairs_Å": {"K–K": 3.97, "Sc–Sc": 3.97, "U–U": 3.97, "Sc–U": 3.99}, "lowest_mixture_of_other_formulas": [{"formula": "KScS2", "space_group": "R-3m", "share_of_atoms": 0.5, "formation_energy_eV_per_atom": -2.033}, {"formula": "KUS2", "space_group": "R-3m", "share_of_atoms": 0.5, "formation_energy_eV_per_atom": -1.811, "structure_is_from": "Alexandria"}], "energy_above_that_mixture_meV_per_atom": 21}, "notes_on_the_results": {"notes": ["Through its 6 S, Sc shares edges with 2 Sc and 4 U. Through its 6 S, U shares edges with 4 Sc and 2 U. That count leaves out K.", "The magnetic order is undecided, since the lowest states are too close to rank with confidence.", "It has no gap, as the valence and conduction bands overlap, by at least 0.41 eV. r²SCAN puts the filled 5f levels of uranium too high and the empty ones too low, which can close a gap, and then makes its magnetic order unreliable.", "With spin–orbit coupling it has no gap, as the valence and conduction bands, of both spins together, overlap by at least 0.44 eV. Without it there is none, as they overlap by at least 0.41 eV. The two overlaps come from different k-points, so a change in them needn't all be the coupling's."]}, "run_times": {"relaxation_and_ground_state": ["The learned potential PET-OMat, first guess at the structure, which DFT may not use (8 atoms): 6 s on 4 vCPUs (AMD EPYC).", "r²SCAN single point (8 atoms, 50 k-points, spin-polarised): 45 s on 4 vCPUs (Intel Xeon).", "r²SCAN single point, 9 runs (spin-polarised): from 11 s (8 atoms, 240 k-points, light settings) to 4.0 min (32 atoms, 126 k-points) on 16 vCPUs, summing to 7.6 min.", "r²SCAN relaxation, 3 runs (8 atoms, spin-polarised): from 2.2 min (200 k-points, 6 steps) to 3.5 min (462 k-points, 4 steps) on 16 vCPUs (Intel Xeon), summing to 8.5 min.", "r²SCAN single point (8 atoms, 210 k-points, light settings): 14 s on 4 vCPUs (Intel Xeon).", "r²SCAN single point, 8 runs (spin-polarised): from 11 s (16 atoms, 120 k-points, light settings) to 45 s (8 atoms, 504 k-points) on 16 vCPUs, summing to 3.1 min.", "r²SCAN single point with band energies, 4 runs (8 atoms, 504 k-points, spin-polarised): from 13 s (bands at 11 k-points) to 46 s (bands at 321 k-points) on 16 vCPUs, summing to 1.8 min.", "r²SCAN single point with density of states (8 atoms, 96 k-points, 768-point k-mesh for the density of states, spin-polarised): 35 s on 16 vCPUs (Intel Xeon).", "r²SCAN+SOC single point with density of states (8 atoms, 96 k-points, 768-point k-mesh for the density of states): 43 s on 16 vCPUs (Intel Xeon).", "r²SCAN+SOC single point with band energies (8 atoms, 96 k-points, bands at 15 k-points): 11 s on 16 vCPUs (AMD EPYC).", "Together these used 6.1 vCPU-hours."]}}